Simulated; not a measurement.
{"material": "amorphous SiO₂/largely crystalline HfO₂ with an oxide layer of In, at 3.6×10¹⁴ cations/cm²", "family": "thinner and thicker dipole layers between amorphous silica and largely crystalline hafnia", "design": {"dopant": "In", "codopant": null, "share": 50, "cations": 4}, "added_cations_1e14_per_cm2": {"In": 3.63}, "method": "Learned potentials made this structure. NEP89 quenched the two films, and PET-MAD relaxed them, and then, with every mass set to 25 u, melted the middle of the stack at 5000 K, held it at 3200 K for 4.5 ps, cooled it to 1400 K in 9 ps and then to 100 K, and relaxed it. r²SCAN at 500 eV (PAW, Γ point, dipole correction) then relaxed it for up to 12 steps, towards 0.12 eV/Å. Atoms tagged 0 stayed where the potentials put them, and those tagged 2 moved as one body. The undoped stacks' and crystalline oxides' values were calculated beforehand in the DFT code, with the same PAW files. A threshold shift is the vacuum step of a blank, which is the same stack with a layer of HfO₂, less this stack's. The blank's layer has as many cations as this one. What HSE06 adds to the blank is taken from a blank with eight. No cell was tested for whether bonds still join the silica to the hafnia.", "check_against_measurements": "At this dose the method failed its check. With La, Al and Y, mean shifts from the blank were 0.165 V off, where predicting no shift gives 0.166, though the three came out in the measured order. From the stack with no layer, which wasn't the check's zero, they were 0.05 V off. The measured values were interpolated or scaled from other doses, and the other elements and quantities are unchecked at this one. No measured shift was compared for In.", "limits": "There is no silicon channel, gate metal or fixed charge, and the layer was put at the interface by hand. The potentials have no explicit long-range electrostatics. PET-MAD's energies favour large dipoles more than r²SCAN's do, so it probably exaggerates differences between layers. The slab's free faces can set its gap. The melt's height is fixed by an assumed volume for each oxide, which the added thickness mostly repeats.", "note": "This is one small glass. Its step scatters from glass to glass by 0.6 to 1.2 V, depending on the layer, so only the mean of many is a prediction. A state's shares are as the DFT code divides it among the atoms, and another division would give other shares.", "zero_of_the_shifts": "The blank only adds HfO₂ to HfO₂, which should shift nothing, yet its vacuum step lies 0.21 ± 0.05 V from that of the stack with no layer, for an unknown cause. So the zero of these shifts is unsure by about that much, and those from the blank were mostly more negative than the measured ones. This layer's mean shift is negative from the blank and positive from the stack with no layer, so the calculation doesn't show which way it moves a threshold.", "threshold_shift_of_all_cells_V": {"mean": -0.152, "standard_error": 0.062, "cells": 127, "mean_from_the_stack_with_no_layer": 0.06}, "r2SCAN": {"vacuum_step_hafnia_less_silica_eV": -2.352, "slab_gap_eV": 2.815, "highest_filled_state_shares": {"Si": 0.03, "O": 0.95, "Hf": 0.0, "In": 0.01}, "lowest_empty_state_shares": {"Si": 0.03, "O": 0.52, "Hf": 0.09, "In": 0.36}, "threshold_shift_V": 0.489, "largest_force_left_eV_per_angstrom": 0.107, "dopants": {"In": {"effective_coordination_number": 4.48, "oxygen_bond_angstrom": 2.129, "share_of_its_oxygens_on_Si": 0.53, "share_of_its_oxygens_on_Hf": 0.47}}, "Si_O_Si_bridges": 44, "oxygens_on_one_Si": 8, "O_O_bonds": 0}, "structure_from_the_learned_potentials": {"cell_angstrom": [10.5, 10.5, 27.0], "elements": "Si O Si O O O O O O Si O O O O Si Si O Si O Si O O O O Si O Si Si O O Si O O Si Si Si O O O Si O Si O O O Si Si Si Si O O O O O O O O O O O Si Si O O Si O O Si O O O O Hf O O O O O O O O O O O Hf Hf Hf O Hf O O O O O Hf Hf O O Hf O Hf O O O Hf O O O O Hf Hf O O Hf O O O O Hf Hf O O Hf Hf O O Hf O O Hf O O O Hf Hf O O O Hf O Hf O Hf O In O O O In In In O O O", "tags": "1110101011001010111000011000011000001001101011011110011011100010000111001111212221121112122211122121222212112221222121112112111221111221122122221111111111", "positions_angstrom": [[6.271, 9.958, 10.71], [10.232, 1.119, 10.169], [2.594, 8.951, 11.304], [9.895, 1.526, 5.976], [5.546, 3.543, 12.175], [2.95, 8.216, 5.253], [3.796, 8.404, 12.189], [3.954, 6.67, 8.678], [8.748, 1.656, 12.641], [9.93, 0.945, 11.828], [7.539, 0.433, 5.207], [5.524, 9.154, 5.178], [1.431, 7.783, 11.573], [8.316, 4.594, 7.619], [5.07, 8.677, 13.16], [4.426, 3.384, 8.501], [3.27, 2.41, 12.636], [7.252, 4.384, 8.882], [1.987, 2.259, 10.294], [0.412, 2.685, 6.518], [1.203, 8.597, 7.165], [1.874, 0.763, 8.143], [1.94, 2.366, 6.102], [7.679, 5.608, 9.922], [8.573, 5.648, 11.321], [10.326, 4.081, 5.954], [7.068, 9.426, 5.649], [8.041, 10.284, 8.248], [0.317, 2.795, 8.147], [5.354, 8.937, 9.813], [2.17, 1.625, 11.785], [9.375, 7.399, 7.199], [2.1, 6.208, 6.748], [9.219, 7.242, 5.581], [4.06, 9.236, 5.908], [2.875, 1.327, 6.953], [0.738, 1.708, 12.55], [3.12, 4.274, 8.173], [8.546, 5.795, 5.256], [5.871, 2.632, 10.846], [6.292, 9.293, 12.203], [1.636, 7.568, 5.975], [5.393, 7.215, 13.724], [5.764, 4.244, 8.148], [7.146, 3.1, 9.926], [4.076, 3.816, 12.911], [8.265, 1.59, 6.084], [4.158, 8.29, 8.926], [0.691, 6.973, 10.337], [4.512, 2.957, 10.023], [7.638, 10.068, 9.804], [0.289, 7.352, 5.048], [3.415, 0.221, 5.909], [10.143, 6.024, 11.058], [2.822, 8.793, 9.706], [9.588, 9.929, 7.912], [8.171, 6.867, 12.388], [5.841, 1.006, 10.979], [9.95, 9.855, 12.042], [7.849, 1.303, 7.663], [10.303, 8.498, 7.962], [2.657, 5.803, 8.222], [1.549, 6.043, 9.361], [7.112, 9.356, 7.281], [8.732, 4.411, 6.075], [4.313, 8.902, 7.459], [8.168, 8.371, 5.047], [0.931, 1.689, 9.19], [2.405, 0.009, 11.649], [10.426, 8.108, 9.501], [4.19, 2.051, 7.599], [7.878, 3.098, 5.582], [4.354, 9.648, 16.318], [2.416, 0.301, 16.181], [0.92, 5.618, 18.259], [9.543, 5.469, 16.511], [0.807, 3.947, 21.952], [9.539, 2.898, 16.0], [4.309, 3.947, 21.952], [0.808, 9.196, 21.953], [9.56, 1.538, 19.943], [4.308, 0.646, 18.118], [2.477, 5.704, 16.053], [7.808, 9.195, 21.952], [7.739, 9.493, 16.357], [4.318, 4.489, 16.311], [6.01, 7.064, 17.82], [4.31, 9.196, 21.952], [2.619, 7.021, 17.727], [6.059, 9.513, 20.132], [6.057, 1.54, 19.943], [9.56, 9.513, 20.132], [5.987, 8.414, 16.319], [4.459, 3.978, 14.473], [0.77, 4.274, 16.502], [2.558, 8.045, 21.523], [4.305, 6.756, 21.89], [3.125, 5.11, 12.598], [9.56, 2.796, 21.525], [5.792, 3.275, 16.956], [4.309, 5.381, 20.422], [7.811, 3.946, 21.953], [7.811, 6.754, 21.893], [4.31, 1.506, 21.899], [9.578, 6.838, 17.912], [2.558, 4.265, 20.134], [6.236, 0.414, 16.228], [0.643, 8.077, 17.472], [9.56, 4.26, 20.13], [6.059, 2.796, 21.526], [9.56, 8.045, 21.524], [7.876, 0.243, 18.228], [0.809, 6.754, 21.896], [4.31, 0.134, 20.427], [2.553, 6.791, 19.939], [4.255, 5.661, 18.169], [0.81, 1.505, 21.898], [0.673, 2.789, 17.924], [7.777, 4.275, 16.682], [1.006, 9.314, 15.952], [2.561, 1.543, 19.944], [2.815, 3.216, 16.787], [9.609, 1.506, 17.644], [2.559, 2.798, 21.527], [0.784, 0.306, 18.296], [7.99, 8.082, 17.78], [2.371, 1.538, 17.809], [6.06, 4.263, 20.134], [6.06, 6.789, 19.94], [6.25, 1.571, 17.85], [7.747, 5.606, 18.328], [7.98, 2.733, 18.01], [6.133, 5.749, 16.27], [7.81, 0.131, 20.425], [0.808, 5.383, 20.423], [9.666, 10.388, 16.164], [0.614, 4.478, 14.449], [7.809, 1.504, 21.895], [0.81, 0.133, 20.426], [0.746, 7.974, 14.363], [7.811, 5.38, 20.423], [9.562, 6.788, 19.941], [6.059, 8.046, 21.522], [2.56, 9.517, 20.135], [1.879, 6.103, 13.909], [4.604, 9.678, 14.345], [8.254, 8.204, 14.854], [2.791, 8.301, 16.105], [9.475, 8.329, 13.174], [7.108, 6.388, 14.25], [9.33, 3.361, 13.707], [4.272, 8.231, 18.082], [7.768, 4.487, 14.688], [8.558, 4.274, 12.055]]}, "structure_after_r2SCAN": {"cell_angstrom": [10.5, 10.5, 27.0], "elements": "Si O Si O O O O O O Si O O O O Si Si O Si O Si O O O O Si O Si Si O O Si O O Si Si Si O O O Si O Si O O O Si Si Si Si O O O O O O O O O O O Si Si O O Si O O Si O O O O Hf O O O O O O O O O O O Hf Hf Hf O Hf O O O O O Hf Hf O O Hf O Hf O O O Hf O O O O Hf Hf O O Hf O O O O Hf Hf O O Hf Hf O O Hf O O Hf O O O Hf Hf O O O Hf O Hf O Hf O In O O O In In In O O O", "tags": "1110101011001010111000011000011000001001101011011110011011100010000111001111212221121112122211122121222212112221222121112112111221111221122122221111111111", "positions_angstrom": [[6.356, 9.802, 10.684], [10.289, 0.878, 10.114], [2.736, 8.897, 11.263], [9.895, 1.526, 5.976], [5.646, 3.328, 12.095], [2.95, 8.216, 5.253], [3.989, 8.29, 12.015], [3.954, 6.67, 8.678], [8.68, 1.305, 12.451], [9.918, 0.593, 11.732], [7.539, 0.433, 5.207], [5.524, 9.154, 5.178], [1.599, 7.745, 11.517], [8.316, 4.594, 7.619], [5.255, 8.347, 13.015], [4.426, 3.384, 8.501], [3.268, 2.263, 12.62], [7.27, 4.27, 8.85], [1.926, 2.199, 10.331], [0.412, 2.685, 6.518], [1.203, 8.597, 7.165], [1.874, 0.763, 8.143], [1.94, 2.366, 6.102], [7.784, 5.396, 9.938], [8.751, 5.355, 11.257], [10.326, 4.081, 5.954], [7.068, 9.426, 5.649], [8.041, 10.284, 8.248], [0.317, 2.795, 8.147], [5.484, 8.786, 9.753], [2.142, 1.5, 11.783], [9.375, 7.399, 7.199], [2.1, 6.208, 6.748], [9.219, 7.242, 5.581], [4.06, 9.236, 5.908], [2.875, 1.327, 6.953], [0.679, 1.455, 12.524], [3.12, 4.274, 8.173], [8.546, 5.795, 5.256], [5.896, 2.434, 10.75], [6.479, 9.059, 12.133], [1.636, 7.568, 5.975], [5.501, 6.849, 13.502], [5.764, 4.244, 8.148], [7.148, 2.927, 9.824], [4.168, 3.622, 12.782], [8.265, 1.59, 6.084], [4.215, 8.268, 8.902], [0.77, 7.018, 10.323], [4.52, 2.86, 9.997], [7.717, 10.017, 9.807], [0.289, 7.352, 5.048], [3.415, 0.221, 5.909], [10.155, 6.27, 11.196], [2.913, 8.86, 9.659], [9.588, 9.929, 7.912], [8.116, 6.325, 12.41], [5.811, 0.82, 10.926], [9.999, 9.522, 12.052], [7.849, 1.303, 7.663], [10.303, 8.498, 7.962], [2.657, 5.803, 8.222], [1.521, 5.993, 9.357], [7.112, 9.356, 7.281], [8.732, 4.411, 6.075], [4.313, 8.902, 7.459], [8.168, 8.371, 5.047], [0.912, 1.64, 9.178], [2.483, -0.088, 11.698], [10.491, 8.132, 9.492], [4.19, 2.051, 7.599], [7.878, 3.098, 5.582], [4.533, 9.019, 16.183], [2.595, -0.311, 15.992], [1.093, 4.898, 18.09], [9.741, 4.83, 16.309], [1.017, 3.197, 21.758], [9.747, 2.283, 15.84], [4.518, 3.197, 21.758], [1.018, 8.446, 21.759], [9.77, 0.788, 19.749], [4.513, -0.043, 17.922], [2.647, 5.088, 15.952], [8.018, 8.445, 21.758], [7.927, 8.85, 16.209], [4.498, 3.845, 16.211], [6.215, 6.413, 17.666], [4.519, 8.445, 21.758], [2.79, 6.372, 17.581], [6.269, 8.763, 19.939], [6.267, 0.79, 19.749], [9.769, 8.762, 19.938], [6.16, 7.785, 16.184], [4.613, 3.781, 14.321], [0.967, 3.611, 16.331], [2.767, 7.295, 21.329], [4.515, 6.005, 21.696], [3.247, 4.922, 12.455], [9.769, 2.046, 21.331], [5.996, 2.608, 16.718], [4.519, 4.63, 20.228], [8.02, 3.196, 21.759], [8.021, 6.004, 21.699], [4.52, 0.756, 21.705], [9.762, 6.153, 17.732], [2.768, 3.514, 19.94], [6.484, -0.211, 16.058], [0.844, 7.382, 17.354], [9.769, 3.51, 19.936], [6.269, 2.045, 21.332], [9.769, 7.294, 21.33], [8.074, -0.436, 18.074], [1.018, 6.004, 21.703], [4.52, -0.617, 20.233], [2.763, 6.041, 19.745], [4.466, 4.963, 18.014], [1.019, 0.755, 21.704], [0.884, 2.087, 17.751], [7.999, 3.606, 16.443], [1.172, 8.721, 15.886], [2.77, 0.793, 19.75], [3.014, 2.548, 16.588], [9.802, 0.847, 17.46], [2.768, 2.047, 21.333], [1.007, -0.424, 18.077], [8.178, 7.394, 17.619], [2.571, 0.872, 17.621], [6.27, 3.513, 19.94], [6.269, 6.038, 19.747], [6.461, 0.92, 17.658], [7.957, 4.884, 18.134], [8.177, 2.06, 17.802], [6.333, 5.13, 16.105], [8.02, -0.62, 20.231], [1.018, 4.632, 20.229], [9.841, 9.766, 16.015], [0.83, 3.94, 14.312], [8.018, 0.754, 21.701], [1.02, -0.617, 20.232], [0.834, 7.45, 14.275], [8.021, 4.63, 20.229], [9.772, 6.038, 19.747], [6.268, 7.295, 21.328], [2.77, 8.766, 19.941], [2.001, 5.666, 13.886], [4.788, 9.261, 14.265], [8.419, 7.602, 14.723], [2.968, 7.683, 15.967], [9.573, 7.815, 12.992], [7.093, 5.841, 14.161], [9.555, 2.934, 13.453], [4.462, 7.526, 17.951], [7.949, 3.928, 14.459], [9.237, 3.931, 11.692]]}, "run_times": ["melt and quench of 2 cells with the learned potential PET-MAD, 64 runs (154 atoms): 1,990 to 5,156 s each on 4 vCPUs (AMD EPYC, Intel Xeon).", "r²SCAN relaxation, 127 runs (154 atoms): 94 to 569 s each on 16 vCPUs (AMD EPYC, Intel Xeon).", "HSE06 single point, 4 runs (154 atoms): 332 to 412 s each on 16 vCPUs (AMD EPYC)."]}